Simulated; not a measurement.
{"formula": "RbFeMo2O8", "space_group": "P-3", "property": "band gap and magnetic moments under pressure", "method": {"name": "r²SCAN+U (U = 2.5 eV on Fe and 2.7 eV on Mo), from cells of slightly less and more volume with the shape and atoms relaxed, at 0 K", "program": "dft", "known_error": "In our tests of r²SCAN on nine mostly stiff crystals without moments, the gap's dE/d ln V was on average 1.0 eV from the measured one and its dE/dP 7 meV per GPa, though a soft crystal's error per GPa can be many times that, and those tests say nothing of a magnet's slopes."}, "notes": ["The remaining notes are on the crystal's structure and ground state.", "In our tests on oxides, the gap in r²SCAN with a U missed measured ones by 0.5 eV on average, and was about as often too wide as too narrow.", "r²SCAN+U can choose the wrong magnetic order, or give one to a crystal that really has none."], "structure": {"cell": {"a": 5.603, "c": 7.579}, "sites": [["Rb", "1a", 0, 0, 0], ["Fe", "1b", 0, 0, 0.5], ["Mo", "2d", "1/3", "2/3", 0.2726], ["O", "2d", "1/3", "2/3", 0.0454], ["O", "6g", 0.1014, 0.3242, 0.3443]], "relaxed_in": "r²SCAN+U (U = 2.5 eV on Fe and 2.7 eV on Mo)", "starting_structure": "a calculated one from the Materials Project"}, "values": {"gap_slope_with_pressure_meV_per_GPa": 72.1, "gap_slope_with_log_volume_eV": -1.05, "least_direct_gap_slope_with_log_volume_eV": -1.01, "log_moment_slope_with_log_volume": 0.01, "hydrostatic_bulk_modulus_GPa": 14.6}, "ground_state": {"method": "r²SCAN+U", "program": "dft", "energy_above_hull_meV_per_atom": 0, "band_gap_eV": 2.96, "magnetic_order": "antiferromagnetic"}, "notes_on_the_results": {"notes": ["With 2% less and more volume (steps of 0.02 in ln V), and the shape and atoms relaxed, in the same magnetic order, the pressure changes by +0.31 and −0.28 GPa, which is a bulk modulus of 14.6 GPa. Each 1% of volume changes a by 0.45% and c by 0.11%.", "The r²SCAN+U gap changes by +20 meV when squeezed and by −22 meV when stretched, so dE/d ln V is −1.05 eV and dE/dP is 72.1 meV per GPa.", "The least direct gap changes by +19 meV when squeezed and by −22 meV when stretched, so its dE/d ln V is −1.01 eV and its dE/dP is 69.1 meV per GPa.", "The integral of the spin density's size, which is 0.41 μB per atom, changes by −0.03% when squeezed and by +0.03% when stretched, so d ln m/d ln V is 0.01."]}, "run_times": {"this_property": ["r²SCAN+U relaxation in a fixed cell, 11 runs (24 atoms, 96 k-points, spin-polarised): from 55 s (4 steps) to 1.7 min (6 steps) on 16 vCPUs (AMD EPYC), summing to 13 min.", "r²SCAN+U single point with band energies, 3 runs (24 atoms, 96 k-points, spin-polarised): from 41 s (bands at 76 k-points) to 56 s (bands at 79 k-points) on 16 vCPUs (AMD EPYC), summing to 2.3 min.", "Together these used 4.1 vCPU-hours."]}}